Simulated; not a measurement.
{"formula": "FeCoAlB2", "space_group": "Amm2", "property": "optical response and colour of a metal", "method": {"name": "r²SCAN", "program": "dft", "known_error": "In our tests on 21 metals, its reflectance near 633 nm missed the measured one by 4 percentage points in the median, but by 19 to 28 in copper, TiN and AuAl₂, and in an earlier test by 38 in VN."}, "notes": ["The spectrum is that of independent particles, without local fields or spin–orbit coupling. The free electrons' damping isn't calculated, but taken as 0.1 eV. The transitions between bands are smeared by 0.1 eV, and their lifetimes, which would smooth peaks and dips, are left out.", "A reflectance is a flat surface's at normal incidence, and the colour is that of its mirror reflection in daylight. They and ε are means over polarisations. The film is free-standing and has that mean ε, and the sunlight is AM1.5G. The sphere is far smaller than the wavelength, and a value for a range is a mean over photon energy.", "These are the figures of the magnetic order that is given, and can change much with that order. The plasma energy and colour can be far off if the moments are false.", "The lowest plasmon is taken as the first energy at which ε₁ rises through zero with an ε₂ under 2, or under 5 if that zero is sharp. The strongest peak of energy loss can lie far higher. Over 8 eV ε₁ often grazes zero, so the plasmon can be many eV wide, and another zero could have counted. Its energy hasn't been tested against measurement.", "The remaining notes are on the crystal's structure and ground state.", "r²SCAN puts the magnetic metals Cr, Fe and Co too low in energy beside many of their compounds, so one that has been made can seem unstable, most of all where that element is among its competing phases.", "r²SCAN can give a metal moments that are too large, or that the real one lacks, and can choose the wrong order."], "structure": {"cell": {"a": 2.784, "b": 2.943, "c": 10.926}, "sites": [["Fe", "2a", 0, 0, 0], ["Co", "2a", 0, 0, 0.2906], ["Al", "2b", 0.5, 0, 0.6461], ["B", "2b", 0.5, 0, 0.4404], ["B", "2b", 0.5, 0, 0.8532]], "relaxed_in": "r²SCAN", "starting_structure": "a calculated one from the Open Quantum Materials Database"}, "values": {"unscreened_plasma_energy_of_free_electrons_eV": 3.61, "least_unscreened_plasma_energy_over_polarisations_eV": 2.44, "polarisation_of_plasmon_and_onset": "along a", "lowest_plasmon_eV": 23.27, "interband_onset_eV": null, "reflectance_percent": {"450 nm": 41, "550 nm": 41, "633 nm": 45, "650 nm": 46}, "permittivity_at_633_nm": {"ε1": 5.2, "ε2": 15}, "interband_ε2": {"0.5 eV": 28, "0.75 eV": 28, "1 eV": 18, "1.25 eV": 14, "1.5 eV": 14, "2 eV": 15, "3 eV": 12, "5 eV": 11}, "colour_CIELAB": {"L*": 70, "a*": 4, "b*": 1, "C*": 4}, "sunlight_absorbed_by_an_opaque_piece_percent": 53, "daylight_through_a_10_nm_film_percent": 33, "width_of_hyperbolic_range_eV": 0.0, "absorption_of_a_small_sphere_in_water_um2_per_um3": {"400 to 700 nm": 13, "700 to 1350 nm": 6.6}, "mean_interband_ε2_from_800_to_2500_nm": 20}, "ground_state": {"method": "r²SCAN", "program": "dft", "energy_above_hull_meV_per_atom": 53, "magnetic_order": "ferromagnetic"}, "notes_on_the_results": {"notes": ["The free electrons' plasma energy is 3.61 eV (4.2 along a, 4.0 along b and 2.4 along c). The plasmon is given for light polarised along a, where the crystal conducts best. That polarisation's ε₁ first rises through zero at 1.21 eV, but with an ε₂ of 11 that is too damped to count as a plasmon. The lowest zero that is sharp, or has little loss, is the plasmon at 23.27 eV.", "Up to 8 eV, the mean ε₂ of the transitions between bands has local peaks of 32 at 0.6 eV, 18 at 1.8 eV and 13 at 6.0 eV. For light polarised along a, the ε₂ of the transitions between bands is already over 1 at 0.3 eV, the lowest energy that is looked at, so no onset is given. A clear window, in which it stays under 1 just above the plasmon, is looked for only where the plasmon lies under 5 eV.", "At 633 nm, by axis, ε is 8.0 + 15i along a, 5.3 + 12i along b and 2.3 + 20i along c. Depending on the polarisation, it reflects 43% along a, 40% along b and 51% along c, a contrast of 12 points by the unrounded values.", "Between 0.5 and 5 eV, a small sphere of it in water absorbs with its most prominent peak at 1.20 eV, where its cross-section for each volume is 7.8 μm² per μm³ and ε is −0.53 + 11i for the polarisation that absorbs most. By 5 eV that cross-section has risen further, to 34. The sphere's plasmon needs ε₁ near −3.5 and a small ε₂.", "From 6.20 eV to 7.71 eV, ε₁ is negative for one polarisation and positive for another, and that is the widest of several such stretches. But to count as hyperbolic it has to be larger in size than ε₂ in both, and no such range is 0.05 eV wide. Within that stretch it comes nearest at 7.03 eV, where ε is −1.5 + 9.9i along a, 1.7 + 10i along b and −1.9 + 11i along c."]}, "run_times": {"this_property": ["r²SCAN single point with independent-particle optics (5 atoms, 1,872 k-points, 936-point k-mesh for the optics, 50 bands, k·p interpolation between the k-points, spin-polarised): 2.1 min on 4 vCPUs (AMD EPYC)."]}}